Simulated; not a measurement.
{"material": "amorphous SiO₂/largely crystalline HfO₂ with an oxide layer of 75% Al and 25% Ca", "family": "dipole layers between amorphous silica and largely crystalline hafnia", "design": {"dopant": "Ca", "codopant": "Al", "share": 75}, "added_cations_1e14_per_cm2": {"Al": 5.44, "Ca": 1.81}, "method": "Learned potentials made this structure. NEP89 quenched the two films, and PET-MAD relaxed them, and then, with every mass set to 25 u, melted the middle of the stack at 5000 K, held it at 3200 K for 4.5 ps, cooled it to 1400 K in 9 ps and then to 100 K, and relaxed it. r²SCAN at 500 eV (PAW, Γ point, dipole correction) then relaxed it for up to 12 steps, towards 0.12 eV/Å. Atoms tagged 0 stayed where the potentials put them, and those tagged 2 moved as one body. The undoped stacks' and crystalline oxides' values were calculated beforehand in the DFT code, with the same PAW files. A threshold shift is the vacuum step of a blank, which is the same stack with a layer of HfO₂, less this stack's.", "check_against_measurements": "This method missed its check: for six elements, differences between mean shifts were 0.32 V off, where 0.25 was allowed and predicting no change gives 0.44. That supports a large change's direction, and not its size. The other quantities are unchecked. Measured with Al alone, in other stacks: +40 mV for each 10¹⁴/cm² (Suarez-Segovia et al., IEEE Electron Device Letters), and +0.12 V for 0.56 nm of its oxide (Zheng et al., IEEE Transactions on Electron Devices, 2022). No measured shift was compared for Ca.", "limits": "There is no silicon channel, gate metal or fixed charge, and the layer was put at the interface by hand. The potentials have no explicit long-range electrostatics. PET-MAD's energies favour large dipoles more than r²SCAN's do, so it probably exaggerates differences between layers. The slab's free faces can set its gap. The melt's height is fixed by an assumed volume for each oxide, which the added thickness mostly repeats.", "note": "This is one small glass. Its step scatters from glass to glass by 0.6 to 1.2 V, depending on the layer, so only the mean of many is a prediction. A state's shares are as the DFT code divides it among the atoms, and another division would give other shares.", "zero_of_the_shifts": "The blank only adds HfO₂ to HfO₂, which should shift nothing, yet its vacuum step lies 0.26 ± 0.05 V from that of the stack with no layer, for an unknown cause. So the zero of these shifts is unsure by about that much, and those from the blank were mostly more negative than the measured ones. This layer's mean shift is negative from the blank and positive from the stack with no layer, so the calculation doesn't show which way it moves a threshold.", "threshold_shift_of_all_cells_V": {"mean": -0.211, "standard_error": 0.076, "cells": 126, "mean_from_the_stack_with_no_layer": 0.06}, "r2SCAN": {"vacuum_step_hafnia_less_silica_eV": -0.784, "slab_gap_eV": 4.307, "highest_filled_state_shares": {"O": 0.94, "Si": 0.0, "Hf": 0.01, "Ca": 0.0, "Al": 0.04}, "lowest_empty_state_shares": {"O": 0.57, "Si": 0.21, "Hf": 0.19, "Ca": 0.01, "Al": 0.02}, "threshold_shift_V": -0.643, "largest_force_left_eV_per_angstrom": 2.859, "dopants": {"Al": {"effective_coordination_number": 4.15, "oxygen_bond_angstrom": 1.788, "share_of_its_oxygens_on_Si": 0.39, "share_of_its_oxygens_on_Hf": 0.44}, "Ca": {"effective_coordination_number": 5.28, "oxygen_bond_angstrom": 2.364, "share_of_its_oxygens_on_Si": 0.5, "share_of_its_oxygens_on_Hf": 0.67}}, "Si_O_Si_bridges": 42, "oxygens_on_one_Si": 11, "O_O_bonds": 0}, "structure_from_the_learned_potentials": {"cell_angstrom": [10.5, 10.5, 28.0], "elements": "O Si Si Si O O O Si O O O Si Si O Si O Si Si Si O Si O O Si O O O Si Si O O O O O Si O O Si O O Si O O O O Si O O Si O O O O Si O Si O O O Si Si O O Si O O O O O O O O O O O O O O O Hf O O O Hf O O O Hf O O Hf O Hf O O O O Hf O O O Hf O O Hf O O Hf Hf Hf O O O Hf O Hf O O O O O Hf Hf Hf Hf O O O Hf Hf O O Hf O O O Hf Hf Hf O Hf O O O O O Ca Ca Al O Al O Al O Al Al O O O O O Al O", "tags": "0011110000011011100100011010011000111010011111001101010011111000110111101221211111121212122121112112222112212112212122121212211112221222112122211111111111111111111", "positions_angstrom": [[3.377, 3.662, 5.841], [4.443, 4.417, 6.825], [7.262, 6.693, 8.951], [3.008, 0.518, 14.437], [7.523, 6.408, 13.014], [1.504, 7.349, 12.012], [4.053, 10.207, 8.29], [3.452, 9.07, 7.287], [10.32, 10.194, 5.654], [0.429, 7.787, 6.938], [9.6, 4.135, 7.152], [4.492, 8.787, 13.057], [4.531, 0.27, 9.769], [0.727, 4.237, 5.197], [4.417, 4.751, 13.545], [3.475, 0.938, 10.699], [0.104, 7.919, 12.679], [1.226, 7.245, 8.286], [0.24, 4.218, 8.271], [3.169, 5.803, 13.235], [5.361, 7.169, 6.769], [0.87, 9.965, 8.109], [9.397, 2.346, 5.164], [9.565, 8.508, 9.974], [0.786, 1.403, 9.824], [4.699, 8.564, 6.383], [6.799, 1.836, 12.687], [9.644, 3.925, 5.565], [10.428, 0.563, 8.784], [3.175, 9.402, 13.854], [9.396, 10.106, 9.621], [4.219, 6.012, 6.702], [7.773, 5.666, 7.797], [6.551, 6.678, 5.777], [3.286, 2.332, 11.934], [5.418, 5.175, 12.335], [10.365, 3.808, 9.759], [0.819, 9.331, 6.609], [4.982, 4.745, 15.05], [2.749, 7.837, 8.124], [1.814, 3.294, 6.044], [8.382, 7.811, 9.136], [3.976, 3.228, 13.186], [4.972, 7.804, 14.248], [7.842, 4.117, 11.74], [2.942, 6.659, 11.871], [6.019, 4.172, 6.432], [0.948, 5.666, 8.382], [6.688, 0.356, 12.018], [6.028, 0.257, 10.338], [9.992, 1.498, 7.531], [0.078, 9.34, 13.406], [1.41, 1.772, 5.633], [3.772, 4.309, 9.901], [2.364, 9.515, 6.158], [7.235, 5.285, 6.287], [4.02, 7.901, 11.766], [4.365, 3.154, 10.761], [0.519, 7.916, 9.551], [0.457, 2.667, 10.776], [6.945, 5.415, 11.852], [4.112, 3.984, 8.35], [5.928, 7.349, 8.297], [10.37, 1.303, 5.95], [6.81, 6.066, 10.353], [9.89, 2.322, 11.856], [1.483, 3.366, 7.642], [8.092, 10.185, 12.302], [5.485, 9.964, 12.675], [9.495, 7.99, 11.491], [3.2, 5.688, 10.481], [8.346, 4.826, 5.171], [1.05, 3.671, 18.461], [3.2, 5.11, 21.019], [10.199, 10.359, 21.016], [8.419, 8.919, 18.759], [6.699, 7.637, 20.829], [4.907, 6.397, 19.184], [10.147, 6.772, 13.763], [3.196, 7.804, 18.732], [6.48, 9.123, 17.025], [1.354, 1.282, 19.169], [3.839, 6.833, 16.99], [10.2, 3.636, 22.404], [1.413, 8.991, 18.628], [8.448, 2.342, 22.776], [6.634, 3.896, 17.031], [1.45, 0.972, 21.298], [3.239, 1.34, 17.523], [4.949, 7.594, 22.784], [3.2, 3.634, 22.401], [10.489, 5.907, 17.22], [4.951, 0.971, 21.298], [3.034, 4.372, 17.255], [1.548, 6.554, 19.22], [6.684, 1.189, 17.002], [3.198, 2.383, 20.815], [8.399, 10.151, 17.14], [5.2, 1.1, 19.17], [1.454, 4.782, 22.835], [3.2, 10.356, 21.013], [8.45, 6.228, 21.316], [1.449, 2.342, 22.769], [2.715, 1.232, 13.012], [3.232, 7.891, 15.467], [8.45, 10.038, 22.832], [10.2, 5.112, 21.023], [6.63, 7.859, 18.707], [10.199, 8.891, 22.411], [1.564, 0.125, 17.406], [4.863, 9.003, 18.917], [4.95, 2.341, 22.77], [10.192, 2.387, 20.817], [8.334, 5.078, 17.464], [4.95, 4.781, 22.834], [10.295, 7.595, 18.668], [10.191, 7.638, 20.83], [8.447, 7.595, 22.791], [8.52, 6.414, 19.084], [6.698, 2.385, 20.816], [9.243, 1.576, 14.224], [8.449, 0.975, 21.301], [6.695, 2.518, 18.676], [4.952, 6.223, 21.312], [6.701, 3.634, 22.404], [10.14, 0.792, 17.24], [3.255, 9.292, 16.9], [8.367, 3.746, 19.049], [4.964, 0.051, 17.46], [3.2, 8.89, 22.408], [6.702, 5.11, 21.021], [1.451, 10.037, 22.829], [9.944, 2.393, 18.636], [4.949, 10.037, 22.83], [1.447, 7.595, 22.783], [8.452, 4.783, 22.836], [4.954, 5.116, 17.382], [2.951, 2.865, 18.747], [6.7, 8.889, 22.41], [4.882, 3.653, 18.834], [1.45, 6.224, 21.312], [6.701, 10.357, 21.016], [3.198, 7.635, 20.827], [6.654, 6.433, 17.246], [9.92, 8.443, 16.805], [1.954, 3.142, 11.29], [5.99, 2.431, 15.052], [7.008, 7.781, 15.186], [1.271, 4.592, 16.931], [8.639, 6.197, 15.594], [9.904, 2.96, 15.18], [8.813, 3.939, 14.096], [9.161, 10.355, 13.768], [9.267, 3.272, 16.818], [8.789, 5.655, 13.925], [10.285, 7.055, 15.731], [1.736, 0.46, 15.4], [8.279, 9.694, 15.155], [1.504, 7.196, 15.448], [8.32, 1.146, 19.104], [0.901, 3.8, 15.429], [8.454, 2.759, 12.742], [4.428, 0.797, 15.211]]}, "structure_after_r2SCAN": {"cell_angstrom": [10.5, 10.5, 28.0], "elements": "O Si Si Si O O O Si O O O Si Si O Si O Si Si Si O Si O O Si O O O Si Si O O O O O Si O O Si O O Si O O O O Si O O Si O O O O Si O Si O O O Si Si O O Si O O O O O O O O O O O O O O O Hf O O O Hf O O O Hf O O Hf O Hf O O O O Hf O O O Hf O O Hf O O Hf Hf Hf O O O Hf O Hf O O O O O Hf Hf Hf Hf O O O Hf Hf O O Hf O O O Hf Hf Hf O Hf O O O O O Ca Ca Al O Al O Al O Al Al O O O O O Al O", "tags": "0011110000011011100100011010011000111010011111001101010011111000110111101221211111121212122121112112222112212112212122121212211112221222112122211111111111111111111", "positions_angstrom": [[3.377, 3.662, 5.841], [4.443, 4.417, 6.825], [7.251, 6.689, 8.899], [2.437, -0.318, 14.32], [6.777, 5.505, 12.775], [1.106, 6.551, 12.023], [4.053, 10.207, 8.29], [3.452, 9.07, 7.287], [10.32, 10.194, 5.654], [0.429, 7.787, 6.938], [9.6, 4.135, 7.152], [4.032, 8.167, 12.805], [4.094, 0.476, 9.78], [0.727, 4.237, 5.197], [4.226, 3.894, 12.967], [2.92, 0.161, 10.927], [-0.288, 7.272, 12.55], [1.226, 7.245, 8.286], [0.24, 4.218, 8.271], [3.052, 5.037, 12.948], [5.361, 7.169, 6.769], [0.87, 9.965, 8.109], [9.397, 2.346, 5.164], [9.516, 8.446, 9.894], [0.844, 1.456, 9.692], [4.699, 8.564, 6.383], [6.45, 1.232, 12.643], [9.644, 3.925, 5.565], [10.428, 0.563, 8.784], [2.664, 8.672, 13.582], [9.425, 10.066, 9.632], [4.219, 6.012, 6.702], [7.773, 5.666, 7.797], [6.551, 6.678, 5.777], [2.641, 1.516, 11.86], [4.929, 4.203, 11.222], [10.346, 3.808, 9.777], [0.819, 9.331, 6.609], [5.063, 3.895, 14.297], [2.749, 7.837, 8.124], [1.814, 3.294, 6.044], [8.34, 7.841, 8.989], [3.859, 2.369, 12.625], [4.524, 7.167, 13.983], [7.406, 3.401, 11.264], [2.548, 5.955, 11.666], [6.019, 4.172, 6.432], [0.948, 5.666, 8.382], [6.236, -0.182, 11.868], [5.583, 0.203, 10.368], [9.992, 1.498, 7.531], [-0.341, 8.655, 13.342], [1.41, 1.772, 5.633], [3.893, 3.824, 9.959], [2.364, 9.515, 6.158], [7.235, 5.285, 6.287], [3.588, 7.224, 11.541], [3.693, 2.12, 10.055], [0.526, 7.923, 9.558], [0.184, 2.514, 10.723], [6.62, 4.746, 11.343], [4.112, 3.984, 8.35], [5.928, 7.349, 8.297], [10.37, 1.303, 5.95], [6.804, 5.836, 10.185], [9.452, 1.837, 11.367], [1.483, 3.366, 7.642], [7.64, 9.587, 12.038], [5.046, 9.352, 12.473], [9.291, 7.607, 11.246], [2.77, 4.948, 10.375], [8.346, 4.826, 5.171], [0.511, 2.72, 18.107], [2.613, 4.089, 20.697], [9.612, 9.338, 20.694], [7.859, 7.948, 18.485], [6.112, 6.616, 20.506], [4.309, 5.411, 18.882], [9.444, 6.123, 13.454], [2.605, 6.828, 18.41], [5.952, 8.201, 16.753], [0.744, 0.333, 18.87], [3.181, 5.788, 16.634], [9.613, 2.615, 22.082], [0.853, 7.989, 18.373], [7.861, 1.321, 22.454], [6.027, 2.967, 16.763], [0.862, -0.048, 20.976], [2.65, 0.312, 17.305], [4.362, 6.574, 22.462], [2.613, 2.614, 22.079], [10.044, 5.05, 16.843], [4.364, -0.049, 20.976], [2.56, 3.327, 16.913], [0.988, 5.535, 18.894], [6.115, 0.265, 16.721], [2.611, 1.362, 20.493], [7.844, 9.261, 16.896], [4.634, 0.107, 18.858], [0.866, 3.761, 22.513], [2.612, 9.336, 20.691], [7.863, 5.207, 20.994], [0.862, 1.321, 22.447], [2.081, 0.676, 13.135], [2.747, 6.947, 15.123], [7.863, 9.018, 22.51], [9.613, 4.091, 20.701], [6.093, 6.922, 18.407], [9.612, 7.871, 22.089], [0.959, -0.869, 17.166], [4.293, 7.991, 18.596], [4.363, 1.32, 22.448], [9.605, 1.366, 20.495], [7.742, 4.13, 17.112], [4.363, 3.76, 22.512], [9.734, 6.613, 18.36], [9.604, 6.618, 20.508], [7.86, 6.575, 22.468], [7.967, 5.421, 18.729], [6.111, 1.364, 20.494], [8.912, 0.862, 13.815], [7.862, -0.046, 20.979], [6.112, 1.54, 18.389], [4.365, 5.203, 20.99], [6.114, 2.613, 22.082], [9.571, -0.105, 16.949], [2.695, 8.288, 16.601], [7.801, 2.772, 18.697], [4.399, -0.907, 17.162], [2.613, 7.869, 22.086], [6.115, 4.089, 20.698], [0.864, 9.016, 22.507], [9.387, 1.467, 18.311], [4.362, 9.016, 22.508], [0.86, 6.575, 22.46], [7.864, 3.762, 22.514], [4.392, 4.186, 17.246], [2.384, 1.867, 18.455], [6.113, 7.869, 22.088], [4.311, 2.675, 18.619], [0.863, 5.204, 20.99], [6.114, 9.336, 20.694], [2.61, 6.614, 20.505], [6.06, 5.507, 16.944], [9.374, 7.58, 16.529], [1.492, 2.701, 11.69], [5.52, 1.588, 14.802], [6.497, 6.985, 14.918], [0.791, 3.693, 16.626], [8.092, 5.358, 15.328], [9.469, 2.216, 14.805], [8.447, 3.238, 13.698], [8.683, 9.64, 13.536], [8.753, 2.421, 16.433], [8.184, 4.914, 13.638], [9.762, 6.225, 15.425], [1.15, -0.47, 15.236], [7.731, 8.98, 14.871], [0.94, 6.501, 14.984], [7.757, 0.175, 18.771], [0.487, 2.958, 15.103], [8.071, 2.084, 12.382], [3.88, -0.069, 15.057]]}, "run_times": ["melt and quench of 2 cells with the learned potential PET-MAD, 64 runs (163 atoms): 1,989 to 5,285 s each on 4 vCPUs (AMD EPYC, Intel Xeon).", "r²SCAN relaxation, 127 runs (163 atoms): 100 to 832 s each on 16 vCPUs (AMD EPYC, Intel Xeon).", "HSE06 single point, 4 runs (163 atoms): 403 to 799 s each on 16 vCPUs (AMD EPYC, Intel Xeon)."]}